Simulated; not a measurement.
{"formula": "LiMgP", "space_group": "F-43m", "property": "relaxed structure and formation energy", "method": {"name": "r²SCAN", "program": "dft", "known_error": "On compounds other than oxides and halides in our tests, it missed measured formation enthalpies by 0.06 eV per atom and volumes by 1.6% on average. Its competing phases and elements may have used any of our builds. Put on one zero, their energies agreed within 0.13 meV per atom in nine of ten, but about one magnetic run in fifty ended in another state."}, "notes": ["A learned potential took the relaxation's first steps, and DFT finished it. No distortion of lower symmetry was looked for, except any that an order of spins or orbitals brings, so the crystal may be unstable against one.", "The hull is built from a list of measured and predicted phases of these elements, in the same method. Most of those were relaxed by a learned potential and then loosely by DFT, which in a few left the potential's cell as it was.", "The formation energy is relative to bcc Li, hcp Mg and black P (measured enthalpies usually start from red P or else from white P, which lies higher).", "The relaxed crystal is itself among the listed phases, one from the Materials Project.", "The gap in r²SCAN is typically 20 to 30% too narrow, by our tests."], "structure": {"cell": {"a": 5.988}, "sites": [["Li", "4a", 0, 0, 0], ["Mg", "4b", 0.5, 0.5, 0.5], ["P", "4c", 0.25, 0.25, 0.25]], "relaxed_in": "r²SCAN", "before_relaxation": {"source": "a calculated one from the Materials Project", "space_group": "F-43m", "cell": {"a": 5.977}, "sites": [["Li", "4a", 0, 0, 0], ["Mg", "4b", 0.5, 0.5, 0.5], ["P", "4c", 0.25, 0.25, 0.25]]}}, "values": {"formation_energy_eV_per_atom": -0.901, "energy_above_hull_meV_per_atom": 0, "cohesive_energy_eV_per_atom": 3.13, "band_gap_eV": 1.9, "gap_is_direct": false, "least_direct_gap_eV": 3.14, "density_g_per_cm3": 1.92, "volume_Å3_per_atom": 17.9, "magnetic_order": "none", "dimensions_of_bonding": 3, "is_polar": false, "nearest_neighbours_Å": {"Li–P": 2.59, "Mg–P": 2.59}, "neighbours": {"Li": "4 P at 2.59 Å [LiP₄ tetrahedron]", "Mg": "4 P at 2.59 Å [MgP₄ tetrahedron]", "P": "4 Li at 2.59 Å and 4 Mg at 2.59 Å [PLi₄Mg₄ cube]"}, "shortest_distances_of_other_pairs_Å": {"Li–Mg": 2.99}, "lowest_mixture_of_other_formulas": [{"formula": "Mg3P2", "space_group": "Ia-3", "share_of_atoms": 0.556, "formation_energy_eV_per_atom": -0.824, "structure_is_from": "the Materials Project"}, {"formula": "Li3P", "space_group": "P6_3/mmc", "share_of_atoms": 0.444, "formation_energy_eV_per_atom": -0.799, "structure_is_from": "the Materials Project"}], "energy_above_that_mixture_meV_per_atom": -89}, "measured": ["The measured optical gap is 2.43 eV, taken as a direct gap, at an unstated temperature, taken here to be of the form with space group F-43m (quoted by Chen et al., Frontiers in Chemistry, 2020).", "Measured: band gap 2.43 eV (optical).", "Measured: band gap 2.3 eV (cubic MgAgAs type (C1b, half-Heusler), powder, 300 K, UV-Vis diffuse reflectance)."], "notes_on_the_results": {"notes": ["Through its 4 P, Li shares edges with 6 Mg, and corners with 12 Li (Li–P–Li 109°) and 4 Mg. Through its 4 P, Mg shares edges with 6 Li, and corners with 4 Li and 12 Mg (Mg–P–Mg 109°).", "Learned potentials relaxed some other structures of this formula and put them higher, and DFT didn't calculate them, so one may still be lower. Of those with another symmetry than this one, the nearest are in space groups Pnma and P4/nmm, and are estimated to lie about 95 and 155 meV per atom higher.", "No moments survive from a start with parallel spins.", "The band gap is indirect, from Γ to X. The least direct gap lies at Γ."]}, "run_times": {"relaxation_and_ground_state": ["r²SCAN single point, 2 runs (3 atoms): 3 s (6×6×6 k-mesh, spin-polarised) and 7 s (9×9×9 k-mesh) on 4 vCPUs.", "r²SCAN relaxation (3 atoms, 6×6×6 k-mesh, 4 steps): 3 s on 4 vCPUs (Intel Xeon 6975P-C).", "r²SCAN single point with band energies, 2 runs (3 atoms, 6×6×6 k-mesh): 3 s (bands at 46 k-points) and 3 s (bands at 6 k-points) on 4 vCPUs (Intel Xeon).", "Together these used 76 vCPU-seconds."]}}